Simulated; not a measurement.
{"material": "Ba(110) on TiC(110) (rock salt structure)", "family": "metal films on conducting carbides and nitrides", "design": {"metal": "Ba(110)", "substrate": "TiC(110)"}, "interface": "Ba(110) on TiC(110) (rock salt structure)", "metal_structure": "bcc", "model": "A clean film on a clean face, at 0 K. It is strained to a common cell with at least six of its atoms to a layer, and never to a smaller one or a multiple of that, even where the two lattices match, so it usually meets the face at many different sites. The work of adhesion is the work to part them, or twice the metal's surface energy if that is less. The contact angle follows from it by the Young–Dupré equation.", "method": "r²SCAN+rVV10 with PAW at 450 eV, in the DFT code. The learned potential PET-MAD searched for the face's reconstruction and the film's placing, and DFT relaxed the lowest that it found, with the ceramic's lower half held and the film's outer layers rigid. There is no dipole correction. The ceramic's surface energy is that of the lowest reconstruction that PET-MAD found in short searches of the face's smallest cell and of larger ones, by r²SCAN+rVV10, with its own PAW datasets and a smooth cutoff centred on 390 eV. It was relaxed on the slab's top, and the underside's share was taken off, so that the value is for a slab with it on both faces. A longer search might lower it. Each material's crystal, the ceramic's surface energy, the metal's and an insulator's band edges were calculated once beforehand, and aren't among this design's timed runs. The crystals and edges are from the DFT code, and a surface energy whose method isn't given above is from the DFT code.", "check_against_measurements": {"summary": "The work of adhesion was compared with published wetting, mostly read at second hand (Samsonov 1980, Xiao 1996, Nicholas 1998, Frage 2002, and others). Nearly all is of liquid drops, whose works were divided by 0.78, the median ratio of the liquids' measured tensions to the calculated surface energies. Only six pairs on these crystals were scored, too few for a verdict. Changes between Ag, Cu, Co and Ni on TiN were 0.89 J/m² off, against 1.68 for predicting none. The one change of substrate was 2.7 J/m² off, against a single doubtful angle for Co on ZrN, so the least change is supported only for a change of metal. On TiN and TiC, Ag, Cu, Co and Sn came out 0.5 to 1.2 J/m² too high. Pairs that reacted in the laboratory or were disputed were left out, though some are allowed here, such as Co on TiC. The angle was not scored, and the height is unchecked. Those six are all on the rock salt structure. Two that were found later, Cu on Mo₂C and Ag on Ti₂SnC, were missed by 0.1 and 0.2 J/m². The second was calculated to wet fully, so its value is just twice silver's surface energy. The other structures are unchecked, as are films of Sb, Bi and compounds.", "properties": {"work of adhesion": {"bar": "missed, with an error in a change of 1.30 J/m² where at most 0.45 was allowed, on 4 independent changes where 8 were needed", "least_change_taken_as_resolved": "1.5 J/m²"}}}, "caution": "Some of these results are doubtful; see the notes after them.", "work_of_adhesion_J_per_m2": null, "work_to_part_J_per_m2": null, "work_to_part_before_sides_relax_J_per_m2": null, "work_to_part_by_PET_MAD_J_per_m2": null, "given_back_as_sides_relax_J_per_m2": null, "contact_angle_degrees": null, "metal_surface_energy_J_per_m2": 0.4, "ceramic_surface_energy_mean_of_both_faces_J_per_m2": 3.45, "first_layer_above_highest_ceramic_atom_angstrom": 2.24, "first_layer_to_nearest_ceramic_atom": {"Ba–C": {"least_angstrom": 2.55, "mean_angstrom": 2.61, "film_atoms": 6, "film_atoms_near_the_least": 6, "near_means_within_angstrom": 0.35}, "Ba–Ti": {"least_angstrom": 3.41, "mean_angstrom": 3.47, "film_atoms": 6, "film_atoms_near_the_least": 6, "near_means_within_angstrom": 0.35}}, "in_the_top_angstrom_of_a_cell_of_the_bare_face": "1 C and 1 Ti, for the reconstruction under the film", "area_angstrom2": 105.6, "film_principal_strains": [0.0327, -0.0392], "angle_as_laid_between_film_shortest_in_plane_bond_and_face_shortest_repeat_degrees": 31.2, "k_mesh": [3, 3, 1], "structure_relaxed_by_PET_MAD": {"cell_angstrom": [[-9.166, -4.321, 0.0], [6.111, -8.642, 0.0], [0.0, 0.0, 32.004]], "elements": ["C", "C", "C", "C", "C", "C", "C", "C", "Ti", "Ti", "Ti", "Ti", "Ti", "Ti", "Ti", "Ti", "C", "C", "C", "C", "C", "C", "C", "C", "Ti", "Ti", "Ti", "Ti", "Ti", "Ti", "Ti", "Ti", "C", "C", "C", "C", "C", "C", "C", "C", "Ti", "Ti", "Ti", "Ti", "Ti", "Ti", "Ti", "Ti", "C", "C", "C", "C", "C", "C", "C", "C", "Ti", "Ti", "Ti", "Ti", "Ti", "Ti", "Ti", "Ti", "C", "C", "C", "C", "C", "C", "C", "C", "Ti", "Ti", "Ti", "Ti", "Ti", "Ti", "Ti", "Ti", "C", "C", "C", "C", "C", "C", "C", "C", "Ti", "Ti", "Ti", "Ti", "Ti", "Ti", "Ti", "Ti", "Ba", "Ba", "Ba", "Ba", "Ba", "Ba", "Ba", "Ba", "Ba", "Ba", "Ba", "Ba", "Ba", "Ba", "Ba", "Ba", "Ba", "Ba", "Ba", "Ba", "Ba", "Ba", "Ba", "Ba"], "positions_angstrom": [[-0.001, -10.801, 5.5], [-3.056, -6.48, 5.5], [-3.056, -2.159, 5.5], [-0.001, -6.48, 5.5], [-0.001, -2.159, 5.5], [-3.056, -10.801, 5.5], [3.054, -6.48, 5.5], [-6.112, -6.48, 5.5], [-6.11, -4.321, 5.62], [-3.055, -8.642, 5.62], [-3.055, -4.321, 5.62], [0.001, -8.642, 5.62], [0.001, -4.321, 5.62], [-9.165, -4.321, 5.62], [3.056, -8.642, 5.62], [-6.11, -8.642, 5.62], [-4.583, -4.32, 6.951], [-1.527, -8.641, 6.951], [-1.527, -4.32, 6.951], [1.528, -8.641, 6.951], [1.528, -4.32, 6.951], [-7.638, -4.32, 6.951], [4.583, -8.641, 6.951], [-4.583, -8.641, 6.951], [1.527, -10.802, 6.975], [-1.528, -6.481, 6.975], [-1.528, -2.16, 6.975], [1.527, -6.481, 6.975], [1.527, -2.16, 6.975], [-1.528, -10.802, 6.975], [4.583, -6.481, 6.975], [-4.583, -6.481, 6.975], [0.0, -10.802, 8.559], [-3.055, -6.481, 8.559], [-3.055, -2.16, 8.559], [0.0, -6.481, 8.559], [0.0, -2.16, 8.559], [-3.055, -10.802, 8.559], [3.055, -6.481, 8.559], [-6.111, -6.481, 8.559], [-6.111, -4.321, 8.559], [-3.055, -8.642, 8.559], [-3.055, -4.321, 8.559], [0.0, -8.642, 8.559], [0.0, -4.321, 8.559], [0.0, 0.0, 8.559], [3.055, -8.642, 8.559], [3.055, -4.321, 8.559], [-4.585, -4.326, 10.103], [-1.529, -8.646, 10.102], [-1.532, -4.324, 10.064], [1.521, -8.647, 10.064], [1.534, -4.319, 10.064], [-7.635, -4.318, 10.102], [4.59, -8.638, 10.063], [-4.581, -8.639, 10.102], [-4.586, -2.168, 10.041], [-1.53, -6.488, 10.04], [-1.526, -2.158, 10.021], [1.528, -6.481, 10.023], [1.532, -2.151, 10.04], [-1.527, -10.801, 10.059], [4.587, -6.472, 10.039], [-4.582, -6.48, 10.058], [0.0, -10.812, 11.679], [-3.052, -6.487, 11.676], [-3.057, -2.166, 11.621], [-0.004, -6.489, 11.621], [0.011, -2.157, 11.619], [-3.051, -10.796, 11.676], [3.057, -6.479, 11.62], [-6.112, -6.48, 11.678], [-6.111, -4.324, 11.707], [-3.054, -8.64, 11.701], [-3.059, -4.327, 11.65], [-0.005, -8.653, 11.651], [0.001, -4.322, 11.606], [6.118, -8.632, 11.648], [3.053, -8.642, 11.606], [3.058, -4.316, 11.65], [-4.539, -4.319, 13.27], [-1.482, -8.634, 13.268], [-1.475, -4.31, 13.138], [1.575, -8.642, 13.14], [1.484, -4.329, 13.15], [-7.68, -4.329, 13.276], [4.54, -8.639, 13.127], [-4.628, -8.648, 13.263], [-4.56, -2.148, 12.978], [-1.505, -6.457, 12.981], [-1.521, -2.151, 12.916], [1.524, -6.492, 12.924], [-7.659, -6.511, 12.984], [-1.527, -10.804, 13.032], [-4.606, -10.815, 12.971], [-4.583, -6.483, 13.021], [-3.059, -8.523, 15.445], [-2.537, -4.145, 15.469], [0.547, -8.7, 15.517], [2.51, -4.49, 15.53], [-6.105, -4.441, 15.503], [-3.571, -12.91, 15.471], [-5.055, -7.702, 19.531], [-4.096, -3.388, 19.548], [-1.697, -10.334, 19.37], [-0.664, -5.965, 19.328], [0.392, -1.718, 19.372], [3.09, -7.725, 19.425], [-2.834, -6.866, 22.962], [-1.816, -2.545, 22.962], [0.73, -9.026, 22.962], [1.748, -4.705, 22.962], [-6.399, -4.705, 22.962], [-3.853, -11.187, 22.962], [-5.126, -7.946, 26.504], [-4.108, -3.625, 26.504], [-1.562, -10.106, 26.504], [-0.543, -5.786, 26.504], [0.475, -1.465, 26.504], [3.022, -7.946, 26.504]]}, "structure_relaxed_by_DFT": {"cell_angstrom": [[-9.166, -4.321, 0.0], [6.111, -8.642, 0.0], [0.0, 0.0, 32.004]], "elements": ["C", "C", "C", "C", "C", "C", "C", "C", "Ti", "Ti", "Ti", "Ti", "Ti", "Ti", "Ti", "Ti", "C", "C", "C", "C", "C", "C", "C", "C", "Ti", "Ti", "Ti", "Ti", "Ti", "Ti", "Ti", "Ti", "C", "C", "C", "C", "C", "C", "C", "C", "Ti", "Ti", "Ti", "Ti", "Ti", "Ti", "Ti", "Ti", "C", "C", "C", "C", "C", "C", "C", "C", "Ti", "Ti", "Ti", "Ti", "Ti", "Ti", "Ti", "Ti", "C", "C", "C", "C", "C", "C", "C", "C", "Ti", "Ti", "Ti", "Ti", "Ti", "Ti", "Ti", "Ti", "C", "C", "C", "C", "C", "C", "C", "C", "Ti", "Ti", "Ti", "Ti", "Ti", "Ti", "Ti", "Ti", "Ba", "Ba", "Ba", "Ba", "Ba", "Ba", "Ba", "Ba", "Ba", "Ba", "Ba", "Ba", "Ba", "Ba", "Ba", "Ba", "Ba", "Ba", "Ba", "Ba", "Ba", "Ba", "Ba", "Ba"], "positions_angstrom": [[-0.001, -10.801, 5.5], [-3.056, -6.48, 5.5], [-3.056, -2.159, 5.5], [-0.001, -6.48, 5.5], [-0.001, -2.159, 5.5], [-3.056, -10.801, 5.5], [3.054, -6.48, 5.5], [-6.112, -6.48, 5.5], [-6.11, -4.321, 5.62], [-3.055, -8.642, 5.62], [-3.055, -4.321, 5.62], [0.001, -8.642, 5.62], [0.001, -4.321, 5.62], [-9.165, -4.321, 5.62], [3.056, -8.642, 5.62], [-6.11, -8.642, 5.62], [-4.583, -4.32, 6.951], [-1.527, -8.641, 6.951], [-1.527, -4.32, 6.951], [1.528, -8.641, 6.951], [1.528, -4.32, 6.951], [-7.638, -4.32, 6.951], [4.583, -8.641, 6.951], [-4.583, -8.641, 6.951], [1.527, -10.802, 6.975], [-1.528, -6.481, 6.975], [-1.528, -2.16, 6.975], [1.527, -6.481, 6.975], [1.527, -2.16, 6.975], [-1.528, -10.802, 6.975], [4.583, -6.481, 6.975], [-4.583, -6.481, 6.975], [0.0, -10.802, 8.559], [-3.055, -6.481, 8.559], [-3.055, -2.16, 8.559], [0.0, -6.481, 8.559], [0.0, -2.16, 8.559], [-3.055, -10.802, 8.559], [3.055, -6.481, 8.559], [-6.111, -6.481, 8.559], [-6.111, -4.321, 8.559], [-3.055, -8.642, 8.559], [-3.055, -4.321, 8.559], [0.0, -8.642, 8.559], [0.0, -4.321, 8.559], [0.0, 0.0, 8.559], [3.055, -8.642, 8.559], [3.055, -4.321, 8.559], [-4.587, -4.324, 10.056], [-1.532, -8.645, 10.056], [-1.529, -4.325, 10.027], [1.526, -8.645, 10.027], [1.529, -4.317, 10.027], [-7.635, -4.317, 10.057], [4.584, -8.638, 10.027], [-4.58, -8.638, 10.055], [-4.588, -2.168, 10.004], [-1.532, -6.488, 10.004], [-1.528, -2.16, 9.988], [1.527, -6.482, 9.989], [1.531, -2.153, 10.004], [-1.528, -10.802, 10.02], [4.587, -6.473, 10.003], [-4.583, -6.481, 10.02], [-0.001, -10.808, 11.647], [-3.056, -6.485, 11.646], [-3.055, -2.163, 11.604], [0.0, -6.485, 11.607], [-0.001, -2.156, 11.604], [-3.056, -10.796, 11.646], [3.052, -6.478, 11.606], [-6.113, -6.476, 11.647], [-6.113, -4.321, 11.653], [-3.055, -8.641, 11.65], [-3.056, -4.324, 11.618], [-0.002, -8.646, 11.62], [0.0, -4.321, 11.577], [6.112, -8.637, 11.618], [3.053, -8.641, 11.574], [3.052, -4.317, 11.618], [-4.546, -4.316, 13.223], [-1.492, -8.637, 13.214], [-1.509, -4.315, 13.08], [1.544, -8.645, 13.086], [1.508, -4.326, 13.084], [-7.678, -4.326, 13.218], [4.564, -8.64, 13.082], [-4.623, -8.645, 13.216], [-4.554, -2.147, 12.945], [-1.498, -6.465, 12.949], [-1.526, -2.158, 12.907], [1.525, -6.484, 12.915], [-7.67, -6.496, 12.95], [-1.529, -10.801, 12.984], [-4.615, -10.813, 12.943], [-4.585, -6.482, 12.979], [-3.071, -8.582, 15.396], [-2.41, -4.253, 15.471], [0.623, -8.683, 15.492], [2.355, -4.376, 15.513], [-6.119, -4.369, 15.425], [-3.684, -12.908, 15.464], [-5.027, -7.86, 19.405], [-4.078, -3.561, 19.406], [-1.586, -10.245, 19.331], [-0.557, -5.896, 19.285], [0.491, -1.63, 19.34], [3.096, -7.889, 19.285], [-2.834, -6.862, 22.888], [-1.816, -2.541, 22.888], [0.73, -9.022, 22.888], [1.749, -4.702, 22.888], [-6.399, -4.702, 22.888], [-3.853, -11.183, 22.888], [-5.126, -7.942, 26.43], [-4.107, -3.621, 26.43], [-1.561, -10.103, 26.43], [-0.543, -5.782, 26.43], [0.476, -1.461, 26.43], [3.022, -7.942, 26.43]]}, "notes_on_the_results": {"warnings": ["The first layer's atoms have moved sideways against one another by 1.1 Å in rms, so that layer has turned or rearranged under the rest of the film, and the results are for that structure.", "The film wasn't laid on the reconstruction whose surface energy is given, but on a costlier one. On the lower one its height, its structure and any barrier could differ a good deal."], "why_null": "Values of work_of_adhesion_J_per_m2, work_to_part_J_per_m2, work_to_part_before_sides_relax_J_per_m2, work_to_part_by_PET_MAD_J_per_m2, given_back_as_sides_relax_J_per_m2 and contact_angle_degrees that aren't known to be sound are left out."}, "run_times": ["search of a film's placings with PET-MAD (120 atoms): 109 s on 16 vCPUs (AMD EPYC).", "r²SCAN+rVV10 relaxation of a slab, 5 runs (24 to 120 atoms): 28 to 370 s each on 16 vCPUs (AMD EPYC)."]}